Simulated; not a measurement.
{"formula": "Ca2Ni3N2", "space_group": "Cmce", "property": "relaxed structure and formation energy", "method": {"name": "r²SCAN", "program": "dft", "known_error": "On magnetic metals in our tests, it missed measured formation enthalpies by 0.08 eV per atom and volumes by 2% on average. Its competing phases and elements may have used any of our builds. Put on one zero, their energies agreed within 0.13 meV per atom in nine of ten, but about one magnetic run in fifty ended in another state."}, "notes": ["A learned potential took the relaxation's first steps, and DFT finished it. No distortion of lower symmetry was looked for, except any that an order of spins or orbitals brings, so the crystal may be unstable against one.", "The hull is built from a list of measured and predicted phases of these elements, in the same method. Most of those were relaxed by a learned potential and then loosely by DFT, which in a few left the potential's cell as it was.", "In our tests the cohesive energies of 22 transition metals missed by 0.4 eV per atom on average, and a compound carries its elements' errors in proportion.", "The states at the Fermi level are averaged over about 0.1 eV.", "A label such as Ni1 counts that element's sites, in the structure's order.", "The formation energy is relative to fcc Ca, ferromagnetic fcc Ni and N₂ molecules.", "Our list of phases has no other structure of this formula, so none was compared.", "r²SCAN can give a metal moments that are too large, or that the real one lacks, and can choose the wrong order."], "caution": "Some of these results are doubtful; see the notes after them.", "structure": {"cell": {"a": 7.106, "b": 9.016, "c": 6.75}, "sites": [["Ca", "8f", 0, 0.1704, 0.4053], ["Ni", "4a", 0, 0, 0], ["Ni", "8e", 0.25, 0.4186, 0.25], ["N", "8f", 0, 0.0785, 0.7452]], "relaxed_in": "r²SCAN", "before_relaxation": {"source": "a guess, made by putting other elements into another crystal's structure, and relaxing or resizing it with learned potentials", "space_group": "Cmce", "cell": {"a": 7.082, "b": 9.134, "c": 6.707}, "sites": [["Ca", "8f", 0, 0.1696, 0.4032], ["Ni", "4a", 0, 0, 0], ["Ni", "8e", 0.25, 0.4192, 0.25], ["N", "8f", 0, 0.0815, 0.7477]]}}, "values": {"formation_energy_eV_per_atom": -0.595, "energy_above_hull_meV_per_atom": 56, "cohesive_energy_eV_per_atom": 4.55, "band_gap_eV": 0.0, "states_at_fermi_level_per_eV_per_atom": 0.37, "unenhanced_sommerfeld_coefficient_mJ_per_K2_per_mol_of_atoms": 0.88, "density_g_per_cm3": 4.37, "volume_Å3_per_atom": 15.45, "magnetic_order": "antiferromagnetic", "kind_of_order_is_decided_in_this_method": false, "net_moment_μB_per_formula_unit": 0.0, "dimensions_of_bonding": 3, "is_polar": false, "nearest_neighbours_Å": {"Ni–N": 1.78, "Ca–N": 2.44}, "neighbours": {"Ca": "3 N (1 at 2.44, 1 at 2.46 and 1 at 2.51 Å) and 8 Ni (5 at 3.04, 2 at 3.07 and 1 at 3.14 Å) [distorted CaN₃ trigonal plane]", "Ni1": "2 N at 1.86 Å (180° apart), 4 Ni at 2.56 Å and 4 Ca (2 at 3.04 and 2 at 3.14 Å)", "Ni2": "2 N at 1.78 Å (178° apart), 2 Ni at 2.56 Å and 6 Ca (4 at 3.04 and 2 at 3.07 Å)", "N": "3 Ni (2 at 1.78 and 1 at 1.86 Å) and 3 Ca (1 at 2.44, 1 at 2.46 and 1 at 2.51 Å) [NNi₃Ca₃ octahedron, angles 85 to 96°]"}, "shortest_distances_of_other_pairs_Å": {"Ca–Ca": 3.33}, "lowest_mixture_of_other_formulas": [{"formula": "CaNiN", "space_group": "P4_2/mmc", "share_of_atoms": 0.857, "formation_energy_eV_per_atom": -0.76, "structure_is_from": "the Materials Project"}, {"formula": "Ni", "share_of_atoms": 0.143}], "energy_above_that_mixture_meV_per_atom": 56}, "notes_on_the_results": {"notes": ["Through its 3 N, Ca shares an edge with 1 Ca, and corners with 4 Ca (Ca–N–Ca 96 to 179°). That count leaves out Ni.", "The relaxed crystal is itself among the listed phases, one built by analogy with a form of Ba₂Ni₃N₂.", "The magnetic order is undecided, since the lowest states are too close to rank with confidence.", "Without a U, r²SCAN may turn an insulating nitride with moments into a metal: in our tests HSE06 opened a gap of over 0.3 eV in 12 of 40 such metals."]}, "run_times": {"relaxation_and_ground_state": ["The learned potential PET-OMat, first guess at the structure, which DFT may not use (14 atoms): 11 s on 4 vCPUs (AMD EPYC).", "r²SCAN single point, 6 runs (14 atoms): from 20 s (144 k-points, light settings) to 77 s (144 k-points, spin-polarised, light settings) on 4 vCPUs (Intel Xeon), summing to 5.2 min.", "r²SCAN single point, 16 runs (spin-polarised): from 8 s (14 atoms, 192 k-points, light settings) to 69 s (28 atoms, 96 k-points, light settings) on 16 vCPUs, summing to 8.3 min.", "r²SCAN relaxation, 2 runs (spin-polarised): 34 s (14 atoms, 192 k-points, 6 steps) and 88 s (28 atoms, 216 k-points, 4 steps) on 16 vCPUs (Intel Xeon).", "r²SCAN single point, 3 runs (14 atoms, spin-polarised): from 52 s to 5.8 min (both of those: 144 k-points, light settings) on 16 vCPUs, summing to 8.8 min.", "r²SCAN relaxation, 2 runs (14 atoms, 192 k-points, spin-polarised): 4.4 min (10 steps) and 6.1 min (6 steps) on 16 vCPUs.", "r²SCAN single point with band energies (28 atoms, 216 k-points, bands at 116 k-points, spin-polarised): 79 s on 16 vCPUs (AMD EPYC).", "Together these used 8.6 vCPU-hours."]}}